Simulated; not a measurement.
{"reaction": "LaEt3 + NH3 → LaEt2(NH2) + C2H6", "what": "Exchange of Et in triethyllanthanum with NH3, in the gas", "ligands": {"Et": "ethyl", "NH2": "amido"}, "about": "Each species is calculated as one uncharged molecule in vacuum, in its lowest form found, whatever its form in a real solid, liquid or vapour. Molecules are chosen to fill series, and some have never been made.", "series": ["Exchange of Et in MEt3 with NH3, in the gas", "Exchange of X in LaX3 with NH3, in the gas"], "method": {"program": "The DFT code, in Gaussian basis sets, with all electrons and scalar relativity (X2C).", "structures": "Shapes, conformers and spins were searched with the learned potential OrbMol-v2. The lowest few of each spin were then relaxed in PBE0-D3(BJ), which also gave the harmonic vibrations. That used x2c-TZVPPall on C and H, and the energies' basis on other atoms.", "energies": "Single points on those structures, each with a search for lower electronic states, in x2c-TZVPPall (quadruple zeta from K on) with added diffuse functions, and with no counterpoise correction. Open shells are unrestricted, and so is a singlet where that lowers it. Each species has the spin that is lowest in ωB97M-V, which is the main method. ωB97M(2) is a double hybrid.", "CCSD(T)": "On restricted Hartree–Fock orbitals, in x2c-TZVPPall, plus MP2's change on going to x2c-QZVPPall with added diffuse functions. Hf to Hg instead have cc-pwCVTZ-PP and cc-pwCVQZ-PP, with core potentials. The valence is correlated, with any shells just under it, and the rest is frozen. It isn't extrapolated to a complete basis.", "thermal_terms": "An ideal gas at 1 bar, of rigid rotors with PBE0-D3(BJ)'s unscaled harmonic vibrations. The entropy of modes under about 100 cm⁻¹ is damped by Grimme's formula. Only one conformer counts, so entropies and free energies of floppy molecules are rough. All the methods share these terms, and the spin–orbit shift.", "charges_and_bond_orders": "Intrinsic charges and spin populations come from the DFT code's own form of intrinsic atomic orbitals, and bond orders are Wiberg–Mayer indices in similar orbitals.", "spin_orbit_coupling": "Its shift is that of self-consistent two-component PBE0, in a triple-zeta basis with spin–orbit core potentials on heavy atoms. A light degenerate radical has its first-order lowering instead, and a free F, Cl or Br atom has its hydride's shift plus that lowering (an atom's from the DFT code's built-in PBE atom)."}, "check_against_measurements": "This reaction counts as unchecked, as the check had too few cases like it. On 30 measured exchange enthalpies (nearly all the mean, per ligand, of replacing all of a centre's halides, methyls or hydrides with HF or water), ωB97M-V is off by a mean of 5 kJ/mol (11%), and passes the marks that were set beforehand.", "check_of_the_search": "Of 139 random reactions that were searched again, with 2.5 times the effort and other random starts, 0 of 263 species and 2 of 32 saddles came out over 4 kJ/mol lower. The largest fall in a barrier was 41 kJ/mol (13%). The reaction enthalpies moved by a mean of 0.1 kJ/mol (0.04%). That leaves out 1 whose repeat hadn't ended.", "products_less_reactants": {"enthalpy_at_298_K_kJ_per_mol": {"ωB97M-V": -111.8, "PBE0-D3(BJ)": -105.8, "r²SCAN-D4": -107.9, "ωB97M(2)": -112.6, "CCSD(T)": -111.0}, "agreement": "The 5 values agree on its sign. They span 7 kJ/mol, or 6% of ωB97M-V's.", "its_parts_kJ_per_mol": {"ωB97M-V electronic energy": -114.2, "spin–orbit shift": 0.0, "PBE0-D3(BJ) zero-point energy": 4.5, "heating to 298 K": -2.1}, "PBE0-D3(BJ)_entropy_at_298_K_J_per_mol_K": 16, "ωB97M-V_Gibbs_energy_at_1_bar_kJ_per_mol": {"298 K": -117, "500 K": -121, "700 K": -125}, "D3(BJ)_dispersion's_part_of_PBE0's_value_kJ_per_mol": 5.4}, "barrier": {"path": "One step, in the reactant's spin, in which one molecule of the co-reactant binds to the centre, and passes a hydrogen to the leaving ligand's donor atom. No other mechanism was searched, and one may be faster. Any complex of the two reactants isn't calculated here. Where a Lewis acid meets a base such as NH3 or H2O, the barrier from their complex can be higher by 100 kJ/mol or more.", "search": "It's the lowest found in 32 tries with the learned potential OrbMol-v2, refined in PBE0-D3(BJ). Only the potential's own saddle, which lies close by, was followed downhill to both sides.", "check_against_measurements": "This kind of step is unchecked, as the check had no such case. A check on 9 measured activation energies (of β-hydride elimination from alkyls of B, Al and Ga, and of the decay of SiH4, Si2H6 and GeH4) missed its marks, as only 5 gave a saddle in PBE0. With ωB97M-V added for such saddles, 9 of the same cases give one, and ωB97M-V is off by a mean of 10 kJ/mol (6.3%), and most on Si2H6, whose saddle lies under its products. Its changes between like molecules are 83% off, and too few are clear for a verdict.", "notes": ["The saddle lies below the separate reactants, which first bind to each other."], "from_the_separate_reactants_to_the_saddle_without_tunnelling": {"enthalpy_at_298_K_kJ_per_mol": {"ωB97M-V": -26.3, "PBE0-D3(BJ)": -31.2, "r²SCAN-D4": -33.3, "ωB97M(2)": -25.8, "CCSD(T)": -27.0}, "agreement": "The 5 values agree on its sign. They span 7 kJ/mol, or 28% of ωB97M-V's.", "its_parts_kJ_per_mol": {"ωB97M-V electronic energy": -20.8, "spin–orbit shift": 0.1, "PBE0-D3(BJ) zero-point energy": -2.0, "heating to 298 K": -3.6}, "PBE0-D3(BJ)_entropy_at_298_K_J_per_mol_K": -133, "ωB97M-V_Gibbs_energy_at_1_bar_kJ_per_mol": {"298 K": 13, "500 K": 41, "700 K": 68}, "D3(BJ)_dispersion's_part_of_PBE0's_value_kJ_per_mol": -11.0}, "saddle_in_PBE0-D3(BJ)": {"imaginary_wavenumber_cm⁻¹": 1296, "breaking": [{"bond": "N–H", "length_Å": 1.297, "order": 0.45}, {"bond": "La–C", "length_Å": 2.67, "order": 0.36}], "forming": [{"bond": "C–H", "length_Å": 1.484, "order": 0.37}, {"bond": "La–N", "length_Å": 2.476, "order": 0.53}], "moving_hydrogen's_intrinsic_charge_e": 0.25, "centre's_intrinsic_charge_e": 1.12, "atoms_Å": "La 0.000 0.000 0.000; C 1.559 -1.647 1.797; C 0.382 -0.823 2.296; H 2.489 -1.068 1.790; H 1.431 -2.013 0.749; H 1.767 -2.567 2.353; H 0.683 -0.149 3.101; H -0.419 -1.467 2.675; C -0.211 2.919 -0.007; C 1.009 2.186 -0.534; H -0.570 3.739 -0.634; H -1.124 2.272 0.094; H -0.055 3.319 0.997; H 1.923 2.507 -0.029; H 1.142 2.340 -1.610; C -2.976 -0.314 0.377; C -2.442 -0.247 -1.051; H -3.074 -1.348 0.717; H -3.950 0.165 0.511; H -2.333 0.181 1.133; H -2.472 0.785 -1.428; H -3.115 -0.808 -1.707; N -0.216 -1.738 -1.750; H -1.323 -1.111 -1.505; H 0.000 -1.615 -2.732; H -0.330 -2.732 -1.598"}}, "rates": {"method": "Transition-state theory for this one path, with no tunnelling or recrossing, for a free precursor molecule in 100 Pa of the co-reactant. It's capped where the step or its reverse would outrun the collisions of hard spheres 5 Å across. Where the two bind by over about 90 kJ/mol, most of the precursor can be held as their complex, and reacts more slowly than this. It's the forward rate alone, in the high-pressure limit, so a small molecule at a reactor's pressure can be far slower, and a surface far faster. The rates aren't checked against measurements, and an error of 10 kJ/mol changes one 8-fold at 300 °C. The methods share their entropies, whose error can be tenfold too, and isn't in the spread.", "200 °C": {"log10_of_the_rate_per_s": {"ωB97M-V": 5.9, "PBE0-D3(BJ)": 6.4, "r²SCAN-D4": 6.7, "ωB97M(2)": 5.8, "CCSD(T)": 6.0}, "spread_across_methods_in_powers_of_ten": 0.8, "in_ωB97M-V": {"set_by": "the saddle", "ΔH_kJ_per_mol": -25, "log10_of_the_prefactor_of_exp(−ΔH/RT)_per_s": 3.1}}, "300 °C": {"log10_of_the_rate_per_s": {"ωB97M-V": 5.4, "PBE0-D3(BJ)": 5.9, "r²SCAN-D4": 6.1, "ωB97M(2)": 5.4, "CCSD(T)": 5.5}, "spread_across_methods_in_powers_of_ten": 0.7, "in_ωB97M-V": {"set_by": "the saddle", "ΔH_kJ_per_mol": -25, "log10_of_the_prefactor_of_exp(−ΔH/RT)_per_s": 3.2}}, "400 °C": {"log10_of_the_rate_per_s": {"ωB97M-V": 5.2, "PBE0-D3(BJ)": 5.5, "r²SCAN-D4": 5.7, "ωB97M(2)": 5.1, "CCSD(T)": 5.2}, "spread_across_methods_in_powers_of_ten": 0.6, "in_ωB97M-V": {"set_by": "the saddle", "ΔH_kJ_per_mol": -24, "log10_of_the_prefactor_of_exp(−ΔH/RT)_per_s": 3.3}}}, "species": [{"species": "LaEt3", "name": "triethyllanthanum", "formula": "C6H15La", "spin": "singlet", "starts_relaxed": {"by the learned potential": 32, "by DFT, until clearly higher": 4}, "in_PBE0-D3(BJ)": {"bonds_to_the_centre": [{"ligand": "Et", "count": 3, "distances_Å": {"La–C": 2.468}, "bond_order": 0.8, "relaxed_force_constant_N_per_m": 122, "ligand's_intrinsic_charge_e": -0.35}], "angles_degrees": {"C–La–C": [119]}, "centre's_charge_e": {"intrinsic": 1.04, "Bader": 1.8}, "dipole_moment_D": 1.23, "highest_filled_level_eV": -5.54, "orbital_gap_eV": 4.75, "zero_point_energy_kJ_per_mol": 487.4, "entropy_at_298_K_J_per_mol_K": 466, "strongest_harmonic_infrared_bands_[cm⁻¹,km/mol]": [[445, 128], [853, 98], [2609, 548], [3054, 94], [3130, 78]], "atoms_Å": "La 0.000 0.000 0.000; C 0.560 -0.728 2.739; C 1.149 -1.503 1.584; H -0.091 0.150 2.429; H 1.300 -0.255 3.387; H -0.112 -1.312 3.371; H 0.833 -2.549 1.579; H 2.240 -1.463 1.568; C 0.749 2.789 -0.119; C 1.305 1.783 -1.098; H 0.149 3.576 -0.579; H 0.033 2.349 0.647; H 1.502 3.267 0.510; H 2.392 1.693 -1.031; H 1.032 2.010 -2.131; C -2.888 0.082 -0.076; C -2.099 -0.754 -1.055; H -3.540 -0.496 0.581; H -3.491 0.866 -0.538; H -2.249 0.666 0.661; H -2.252 -0.440 -2.090; H -2.326 -1.819 -0.972"}}, {"species": "NH3", "name": "ammonia", "formula": "H3N", "smiles": "N", "spin": "singlet"}, {"species": "LaEt2(NH2)", "name": "amidodiethyllanthanum", "formula": "C4H12LaN", "spin": "singlet", "starts_relaxed": {"by the learned potential": 32, "by DFT, until clearly higher": 3}, "in_PBE0-D3(BJ)": {"bonds_to_the_centre": [{"ligand": "Et", "count": 2, "distances_Å": {"La–C": 2.473}, "bond_order": 0.79, "relaxed_force_constant_N_per_m": 121, "ligand's_intrinsic_charge_e": -0.37}, {"ligand": "NH2", "count": 1, "distances_Å": {"La–N": 2.268}, "bond_order": 1.06, "relaxed_force_constant_N_per_m": 189, "ligand's_intrinsic_charge_e": -0.39}], "angles_degrees": {"C–La–C": [117], "C–La–N": [120]}, "centre's_charge_e": {"intrinsic": 1.13, "Bader": 1.91}, "dipole_moment_D": 1.28, "highest_filled_level_eV": -5.5, "orbital_gap_eV": 4.56, "zero_point_energy_kJ_per_mol": 386.4, "entropy_at_298_K_J_per_mol_K": 446, "strongest_harmonic_infrared_bands_[cm⁻¹,km/mol]": [[444, 102], [460, 164], [491, 185], [2644, 357], [3047, 64]], "atoms_Å": "La 0.000 0.000 0.000; C -1.048 -2.027 1.800; C 0.058 -2.334 0.814; H -0.701 -1.985 2.834; H -1.903 -2.707 1.767; H -1.542 -1.020 1.646; H -0.254 -3.063 0.060; H 0.955 -2.708 1.309; C -2.358 0.939 -1.419; C -1.150 0.398 -2.153; H -2.333 0.771 -0.299; H -2.467 2.020 -1.513; H -3.312 0.485 -1.695; H -0.741 1.124 -2.858; H -1.377 -0.524 -2.695; N 1.560 1.477 0.727; H 1.767 2.389 0.332; H 2.239 1.334 1.467"}}, {"species": "C2H6", "name": "ethane", "formula": "C2H6", "smiles": "CC", "spin": "singlet"}], "run_times": ["search over shapes, conformers and spins, with the learned potential OrbMol-v2, 4 runs (4 to 22 atoms): 11 to 189 s each on 4 vCPUs (AMD EPYC, Intel Xeon).", "PBE0-D3(BJ) relaxations and vibrations, in the DFT code, 2 runs (18 to 22 atoms): 450 to 468 s each on 8 vCPUs (AMD EPYC).", "single points in four functionals, with PBE0's charges and bond orders, in the DFT code, 2 runs (18 to 22 atoms): 180 to 243 s each on 8 vCPUs (AMD EPYC).", "PBE0-D3(BJ) relaxations and vibrations, in the DFT code, 2 runs (4 to 8 atoms): 7 to 12 s each on 4 vCPUs (AMD EPYC).", "single points in four functionals, with PBE0's charges and bond orders, in the DFT code, 2 runs (4 to 8 atoms): 15 to 19 s each on 4 vCPUs (AMD EPYC).", "PBE0 single points without and with spin–orbit coupling, in the DFT code, 3 runs (18 to 26 atoms): 10 to 20 s each on 8 vCPUs (AMD EPYC).", "CCSD(T) in a triple-zeta basis, and MP2 in a quadruple-zeta one, in the DFT code (22 atoms): 482 s on 32 vCPUs (AMD EPYC).", "PBE0 single points without and with spin–orbit coupling, in the DFT code, 2 runs (4 to 8 atoms): 3 to 5 s each on 4 vCPUs (AMD EPYC).", "CCSD(T) in a triple-zeta basis, and MP2 in a quadruple-zeta one, in the DFT code, 2 runs (4 to 8 atoms): 3 to 8 s each on 4 vCPUs (AMD EPYC).", "CCSD(T) in a triple-zeta basis, and MP2 in a quadruple-zeta one, in the DFT code (18 atoms): 366 s on 16 vCPUs (AMD EPYC).", "search for the saddle point, with the learned potential OrbMol-v2 (26 atoms): 1,019 s on 4 vCPUs (AMD EPYC).", "PBE0-D3(BJ) saddle search and vibrations, in the DFT code (26 atoms): 230 s on 16 vCPUs (AMD EPYC).", "single points in four functionals, with PBE0's charges and bond orders, in the DFT code (26 atoms): 181 s on 16 vCPUs (AMD EPYC).", "CCSD(T) in a triple-zeta basis, and MP2 in a quadruple-zeta one, in the DFT code (26 atoms): 34 s on one H200."]}